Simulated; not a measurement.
{"formula": "LaYTi", "space_group": "P4/nmm", "property": "magnetic ground state among collinear orders", "method": {"name": "r²SCAN", "program": "dft", "known_error": "On metals with no moment on V to Ni or in an f shell in our tests, it told rightly whether a magnet has a net moment or is an antiferromagnet in 4 of 7, gave moments to 7 of 18 that have no magnetic order, and made weak magnets' moments several times too large. Its competing phases and elements may have used any of our builds. Put on one zero, their energies agreed within 0.13 meV per atom in nine of ten, but about one magnetic run in fifty ended in another state."}, "notes": ["The moments are spins alone, and a site's is that within a sphere whose radius is about 0.4 of its atom's shortest bond.", "r²SCAN can give a metal moments that are too large, or that the real one lacks, and can choose the wrong order."], "caution": "Some of these results are doubtful; see the notes after them.", "structure": {"origin_choice": 2, "cell": {"a": 3.612, "c": 13.5}, "sites": [["La", "2c", 0.25, 0.25, 0.1006], ["Y", "2c", 0.25, 0.25, 0.6948], ["Ti", "2c", 0.25, 0.25, 0.4596]], "relaxed_in": "r²SCAN", "starting_structure": "a calculated one from the Alexandria database"}, "values": {"magnetic_order": "ferromagnetic", "kind_of_order_is_decided_in_this_method": true, "net_moment_μB_per_formula_unit": 0.67, "magnetisation_T": 0.089, "site_moments_μB": {"La": 0.06, "Y": -0.22, "Ti": 0.84}, "spin_polarisation_at_fermi_level_percent": -27, "list_of_orders": [{"order": "parallel spins", "energy_meV_per_magnetic_atom": 0}, {"order": "spins opposed in half of the Ti–Ti pairs at 2.78 Å and all at 3.61 Å (no moment on Y)", "energy_meV_per_magnetic_atom": 18.0}, {"order": "spins opposed in none of the Ti–Ti pairs at 2.78 Å, all of the Ti–Y pairs at 3.18 Å and none of the Ti–Ti pairs at 3.61 Å (0.2 μB on only half of the Y)", "energy_meV_per_magnetic_atom": 20}, {"order": "spins opposed in all of the Ti–Ti pairs at 2.78 Å, none of the Ti–Y pairs at 3.18 Å and none of the Ti–Ti pairs at 3.61 Å (0.3 μB on Ti)", "energy_meV_per_magnetic_atom": 68}]}, "ground_state": {"method": "r²SCAN", "program": "dft", "energy_above_hull_meV_per_atom": 96}, "notes_on_the_results": {"notes": ["By their coarse meshes of k-points, the list's energies can be several meV off.", "The polarisation is averaged over about 0.1 eV, and is negative since it favours the minority spin.", "This is the lowest state found from ten collinear starts. The list's distances and energies, per Ti, are from rougher runs with fewer k-points, on the structure relaxed from parallel spins. With the two compared states relaxed and with the full k-points, the best other state lies 7.7 meV per Ti higher. The list leaves out further states, from +33 up."]}}